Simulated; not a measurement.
{"formula": "Pb2NiNpO8", "space_group": "Cmmm", "property": "orbital make-up of the electronic states", "method": {"name": "r²SCAN+U (U = 2.4 eV on Ni and 1 eV on Np), with Löwdin's projections of the states", "program": "dft", "known_error": "We haven't tested it with a U on an f shell, and without a U another choice of orbitals often changes a share by 10 to 60% of itself, and typically moves a centre by 0.1 eV, or by 0.3 for an early metal's d and 0.7 for a metal's p."}, "notes": ["The DFT code projects the states on free atoms' orbitals, made orthogonal by Löwdin's method, and our own script averages over energy, so counts and shares are approximate.", "A shell's centre is the mean energy of the middle 80% of its filled states, over all its element's atoms, and its marks are the means around their 10% and 90% points. Its count includes its share of the bonds, so a formally empty shell has one too.", "What a shell has below the lowest energy that is counted, as in the 2s bands of N, O and F, is left out, so its count can be short.", "Energies are from the valence-band top, and states are counted down to −12 eV, or −17 for Pb 6s. A shell may have gaps between its marks, so its centre is a mean and needn't be a level. Weight in a distant band can pull a mark far out, and the centre too.", "The U lowers the filled states of the shell that it acts on and raises the empty ones, so these figures depend on its size.", "In reality the 5f states of Np are much changed by spin–orbit coupling and by correlation, which are left out, so their figures are only a rough guide.", "The shares of the highest filled and the lowest empty state are means over any states that are degenerate with them. Those within 0.3 eV can differ, since a flatter band nearby can outweigh that state.", "The rest of the states lies in shells that aren't named, such as most elements' outer s, or in no orbital, as between the atoms. Most metals' empty p shells aren't projected on, so their neighbours' counts and shares take in part of that weight.", "The d shell of Np is wide enough to take in part of the neighbours' states, so its weight in the filled states can be too high.", "These states are calculated without spin–orbit coupling, which would split Pb 6p.", "The remaining notes are on the crystal's structure and ground state.", "The ground state's moments on neptunium are the spins alone, without the orbital moments that spin–orbit coupling brings. The real moments on neptunium, and their order, may be quite different, or they may vanish.", "In our tests on oxides, the gap in r²SCAN with a U missed measured ones by 0.5 eV on average, and was about as often too wide as too narrow.", "With spin–orbit coupling a gap in r²SCAN+U is usually too narrow, so it needn't be nearer the real one than the gap without.", "r²SCAN+U can choose the wrong magnetic order, or give one to a crystal that really has none."], "caution": "The crystal's structure or ground state is in some doubt; see the notes after the results.", "values": {"filled_shells": {"Pb 6s": {"electrons_per_atom": 0.9, "centre_eV": -7.14, "lower_mark_eV": -9.3, "upper_mark_eV": -4.9}, "Pb 6p": {"electrons_per_atom": 0.8, "centre_eV": -3.58, "lower_mark_eV": -4.9, "upper_mark_eV": -1.5}, "Ni 3d": {"electrons_per_atom": 8.2, "centre_eV": -2.49, "lower_mark_eV": -4.7, "upper_mark_eV": -0.7}, "Np 6d": {"electrons_per_atom": 1.6, "centre_eV": -3.5, "lower_mark_eV": -5.5, "upper_mark_eV": -1.8}, "Np 5f": {"electrons_per_atom": 3.5, "centre_eV": -1.56, "lower_mark_eV": -3.5, "upper_mark_eV": -0.5}, "O 2p": {"electrons_per_atom": 4.8, "centre_eV": -2.31, "lower_mark_eV": -4.9, "upper_mark_eV": -0.6}}, "shares_within_0.3_eV_of_the_valence_band_top_percent": {"O 2p": 73, "Ni 3d": 16, "Np 5f": 6, "the rest": 4}, "shares_within_0.3_eV_of_the_conduction_band_bottom_percent": {"Np 5f": 37, "Pb 6s": 24, "O 2p": 23, "Ni 3d": 2, "Np 6d": 1, "the rest": 12}, "shares_of_the_highest_filled_state_percent": {"O 2p": 62, "Ni 3d": 17, "Np 5f": 14, "the rest": 7}, "shares_of_the_lowest_empty_state_percent": {"Np 5f": 29, "Pb 6s": 27, "O 2p": 24, "Ni 3d": 2, "Np 6d": 1, "the rest": 16}}, "structure": {"cell": {"a": 7.054, "b": 7.083, "c": 6.457}, "sites": [["Pb", "4k", 0, 0, 0.241], ["Ni", "2b", 0.5, 0, 0], ["Np", "2c", 0.5, 0, 0.5], ["O", "4g", 0.2052, 0, 0], ["O", "4h", 0.1932, 0, 0.5], ["O", "8n", 0, 0.3158, 0.2609]], "relaxed_in": "r²SCAN+U (U = 2.4 eV on Ni and 1 eV on Np)", "starting_structure": "a calculated one from the Alexandria database"}, "ground_state": {"method": "r²SCAN+U", "program": "dft", "energy_above_hull_meV_per_atom": 47, "magnetic_order": "antiferromagnetic"}, "notes_on_the_results": {"notes": ["The remaining notes are on the crystal's structure and ground state.", "The electrons with a U may settle in several states, and this is the lowest that a search found in this cell."]}, "run_times": {"this_property": ["r²SCAN+U single point with density of states (24 atoms, 60 k-points, 594-point k-mesh for the density of states, spin-polarised): 3.3 min on 16 vCPUs (Intel Xeon)."]}}